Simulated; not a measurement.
{"material": "amorphous B₅₇N₃₁H₁₂ at 2.640 g/cm³", "nominal_atomic_percent": {"B": 57.0, "H": 12.0, "N": 31.0}, "how_its_cells_were_made": "Learned potentials (NEPs) cooled 6 melts of about 108 atoms (starting temperature 3800 to 4000 K) at 8.8 to 34 K/ps, at the stated density. Of several coolings of each, the amorphous one of lowest energy was annealed by the learned potential PET-MAD. The amorphous ones were 4 from NEP89. VASP, in r²SCAN+rVV10 without spin, then relaxed each glass's atoms at 0 K. Springs hindered gas molecules from forming while it was hot. The density is an input. So fast a quench leaves far more dangling bonds than a real film has, and the composition may really crystallise or unmix.", "cell": "Number 1 of 4. One cell's values scatter about the glass's.", "atoms_in_the_cell": {"B": 60, "H": 13, "N": 33}, "structure": {"method": "A learned potential's quench, last relaxed in r²SCAN+rVV10 by our DFT code.", "cubic_cell_side_angstrom": 8.908, "positions_angstrom": {"B": [[0.71, 1.77, 5.68], [1.32, 7.73, 4.51], [4.08, 7.03, 3.84], [6.31, 3.02, 8.8], [4.36, 8.84, 1.45], [6.08, 8.25, 5.69], [6.17, 8.8, 1.54], [8.69, 2.94, 7.82], [8.0, 4.76, 5.75], [1.31, 7.29, 6.15], [3.36, 2.06, 5.31], [6.89, 7.11, 1.83], [7.14, 6.25, 0.12], [3.18, 8.67, 8.51], [1.07, 4.36, 1.48], [8.33, 1.84, 3.21], [5.74, 3.1, 6.44], [1.48, 3.17, 8.77], [6.71, 1.13, 3.07], [3.26, 7.08, 7.69], [3.9, 2.99, 0.54], [3.5, 6.65, 5.38], [8.88, 5.84, 3.58], [7.88, 7.37, 6.97], [5.83, 7.22, 4.22], [2.39, 3.78, 2.55], [3.19, 0.39, 5.78], [3.95, 6.1, 2.52], [1.42, 2.64, 1.53], [3.95, 0.91, 4.22], [2.58, 1.46, 7.54], [7.61, 4.23, 2.44], [8.33, 1.59, 0.68], [2.74, 5.09, 0.92], [4.69, 4.98, 8.19], [1.52, 4.34, 5.04], [5.62, 0.25, 4.31], [5.37, 1.42, 1.67], [7.23, 5.1, 7.7], [4.07, 4.05, 4.61], [3.0, 8.16, 4.58], [5.19, 1.9, 3.48], [4.84, 5.75, 4.95], [5.61, 7.64, 7.37], [7.11, 8.6, 0.17], [5.73, 3.84, 3.99], [3.4, 8.59, 2.93], [1.73, 7.19, 1.99], [6.02, 6.51, 5.81], [6.64, 8.31, 3.13], [7.47, 6.87, 3.4], [7.46, 1.13, 6.64], [0.6, 8.38, 8.71], [0.96, 4.38, 7.56], [8.49, 6.46, 1.26], [5.25, 0.46, 7.06], [3.76, 7.38, 0.46], [5.17, 5.11, 1.86], [3.79, 1.39, 2.47], [3.16, 3.7, 6.96]], "H": [[2.22, 8.44, 2.36], [0.62, 8.6, 4.11], [7.28, 2.87, 5.02], [2.03, 5.98, 3.6], [1.34, 1.76, 3.83], [0.63, 6.52, 7.88], [8.1, 3.25, 3.04], [0.63, 0.67, 2.05], [3.77, 4.81, 7.33], [5.31, 6.82, 0.77], [1.82, 1.01, 0.51], [7.94, 8.05, 3.56], [8.18, 8.59, 5.28]], "N": [[0.43, 7.4, 7.39], [4.56, 6.63, 8.09], [8.32, 0.36, 8.87], [0.44, 1.84, 4.29], [2.62, 4.0, 4.04], [6.69, 3.66, 5.26], [1.28, 6.63, 3.36], [0.67, 7.41, 1.03], [8.73, 5.08, 2.0], [5.26, 2.39, 0.59], [2.91, 2.78, 8.19], [3.77, 0.47, 7.26], [5.94, 4.14, 7.76], [2.13, 1.55, 6.07], [4.12, 4.51, 0.6], [6.12, 1.64, 6.86], [2.59, 6.74, 6.53], [1.86, 0.44, 8.58], [5.98, 6.18, 1.16], [8.64, 1.9, 6.7], [1.89, 4.2, 6.44], [7.71, 2.75, 0.12], [8.43, 4.32, 7.21], [0.19, 4.88, 4.73], [7.53, 8.61, 6.08], [7.31, 6.02, 6.36], [1.53, 4.77, 0.04], [0.29, 1.63, 1.92], [6.22, 4.32, 2.68], [2.99, 2.54, 1.83], [4.17, 3.18, 5.94], [6.91, 7.5, 8.13], [2.98, 6.5, 1.41]]}}, "density": {"method": "It's an input.", "g_per_cm3": 2.64}, "pressure": {"method": "The static pressure at that density, in r²SCAN+rVV10 by our DFT code.", "known_error": "It was within 1.5 GPa of VASP's in 19 films. It depends on the quench, and isn't a prediction of a deposited film's stress.", "gpa": 2.7}, "thermal_conductivity": {"method": "Calculated by the harmonic theory of Allen and Feldman, in r²SCAN+rVV10 without spin, by our plane-wave PAW DFT code. That relaxed the cell's atoms again at its volume, to 0.003 eV/Å, and found its force constants by perturbation theory, at 500 eV and the k-point (¼, ¼, ¼). They were interpolated to 4×4×4 wavevectors, with the long-ranged forces of the Born charges. A mode's diffusivity sums its couplings to the others by the heat flux, and we gave that sum's delta function a Gaussian's standard deviation of 2.4 meV, which is four spacings of the lower half of the modes. The modes have Bose–Einstein statistics, and the structure is frozen at every temperature. Anharmonicity, the long free paths of sound waves, any electrons' heat and a film's interfaces are left out.", "known_error": "It failed its check, and can read far too low. For 17 films of silicon nitride, silicon and carbon at room temperature, it gave a median 0.7 of the measured value, and 0.4 to 1.0 for eight in ten. It told them apart no better than one constant does. Hydrogenated silicon came out at a third of the measured value, and a bulk diamond-like carbon at under a tenth. Three carbon films read 0.8 to 1.5 at room temperature, and 0.4 to 0.9 at 100 K.", "cautions": ["Some of these results are doubtful; see the notes after them."], "at_300_k_w_per_m_k": 1.89, "along_x_y_and_z_at_300_k_w_per_m_k": [2.08, 1.63, 1.97], "by_temperature_w_per_m_k": {"100 K": 0.505, "150 K": 0.922, "200 K": 1.31, "250 K": 1.63, "300 K": 1.89, "400 K": 2.27, "500 K": 2.5, "600 K": 2.65}, "notes_on_the_results": {"cautions": ["In this cell, halving or doubling the Gaussian changes the value at 300 K by 13%.", "In this cell, halving or doubling the Gaussian changes the value at 100 K by 38%."]}}, "dielectric_response": {"method": "Perturbation theory in r²SCAN+rVV10 by our DFT code, on a shifted 2×2×2 mesh, with the ions' part from the harmonic modes at Γ. One soft mode can dominate that part in a cell.", "known_error": "These weren't checked against measurements, and defect levels in a quenched cell's gap can inflate them. In 16 cells the electronic constant was a median 7% above that of a method in VASP, and the static one 11%.", "electronic_dielectric_constant": 7.98, "static_dielectric_constant": 12.1, "mean_born_charges_e": {"B": 1.19, "H": 0.06, "N": -2.19}}, "notes_on_the_results": {"remarks": ["2 of the 6 melts ended with crystallites or stacked layers, and are left out."]}, "run_times": ["r²SCAN+rVV10 relaxation, perturbation theory with a field and Allen–Feldman sums in our DFT code (106 atoms): 376 s on 16 vCPUs (AMD EPYC)."]}